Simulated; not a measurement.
{"formula": "BaZrF6", "space_group": "Cmme", "property": "a calculation that gave no result", "of": {"calculation": "the study of a defect in HSE06", "settings": {"put": "Er", "on": "Ba"}}, "method": {"name": "the study of a defect in HSE06, for the crystal as relaxed in r²SCAN", "program": "VASP 6.6.1"}, "notes": ["The remaining notes are on the crystal's structure and ground state.", "A real form can lie above another if it is made at high pressure or temperature. DFT can also misrank two forms, as r²SCAN puts rutile above anatase, and hcp Co above bcc.", "The gap of a halide in r²SCAN is typically 25 to 35% too narrow, by our tests."], "structure": {"cell": {"a": 7.626, "b": 11.514, "c": 5.464}, "sites": [["Ba", "4g", 0, 0.25, 0.4377], ["Zr", "4a", 0.25, 0, 0], ["F", "8m", 0, 0.0658, 0.1586], ["F", "16o", 0.1924, 0.1265, 0.7518]], "relaxed_in": "r²SCAN", "starting_structure": "a measured one from the Crystallography Open Database"}, "ground_state": {"method": "r²SCAN", "program": "our DFT code", "energy_above_hull_meV_per_atom": 9, "magnetic_order": "none"}, "notes_on_the_results": {"notes": ["Not enough of the hybrid's runs finished soundly to give an energy.", "The remaining notes are on the crystal's structure and ground state.", "The crystal lies 9 meV per atom above another structure of this formula, a measured one (COD 2106543) in space group P2_1/c."]}, "run_times": {"this_calculation": ["Our DFT code, r²SCAN single point (16 atoms, 48 k-points): 11 s on 4 vCPUs (AMD EPYC).", "Our DFT code, HSE06 single point with band energies (16 atoms, 36 k-points, bands at 3 k-points): 67 s on 16 vCPUs (AMD EPYC).", "Our DFT code, r²SCAN single point with band energies (16 atoms, 90 k-points, bands at 4 k-points): 16 s on 4 vCPUs (AMD EPYC).", "Our DFT code, r²SCAN DFPT Γ-point phonons, permittivity and Born charges with their ground state (16 atoms, 48 k-points, further k-points of its own for the field's response): 29 s on 16 vCPUs (AMD EPYC).", "pydefect, finite-size charge corrections, 17 runs: 2 to 3 s each on 4 vCPUs (AMD EPYC), summing to 40 s."]}}